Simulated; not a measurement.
{"formula": "CaFe2As2", "space_group": "I4/mmm", "property": "magnetic moments under pressure", "method": {"name": "r²SCAN, from cells of slightly less and more volume with the shape and atoms relaxed, at 0 K", "program": "dft", "known_error": "In our tests of r²SCAN on three strongly magnetic metals, the net moment's fall with pressure was within 12% of the measured one in two of them, but three times too small in YFe₂, and in 29 crystals whose d ln m/d ln V was 1 or more, another meta-GGA found no magnetic order in half, and typically differed by a factor of two in the rest."}, "notes": ["The remaining notes are on the crystal's structure and ground state.", "r²SCAN puts the magnetic metals Cr, Fe and Co too low in energy beside many of their compounds, so one that has been made can seem unstable, most of all where that element is among its competing phases.", "In square sheets of Fe in tetrahedra, r²SCAN gives moments that are too large, and often a gap. Real crystals with such sheets are mostly metals, with smaller moments or, as in FeSe and LiFeAs, no magnetic order.", "r²SCAN can give a metal moments that are too large, or that the real one lacks, and can choose the wrong order."], "caution": "The crystal's structure or ground state is in some doubt; see the notes after the results.", "values": {"log_moment_slope_with_log_volume": 0.58, "hydrostatic_bulk_modulus_GPa": 60.1}, "structure": {"cell": {"a": 3.896, "c": 12.245}, "sites": [["Ca", "2a", 0, 0, 0], ["Fe", "4d", 0, 0.5, 0.25], ["As", "4e", 0, 0, 0.3672]], "relaxed_in": "r²SCAN", "starting_structure": "a calculated one from the Materials Project"}, "ground_state": {"method": "r²SCAN", "program": "dft", "energy_above_hull_meV_per_atom": 7, "magnetic_order": "antiferromagnetic"}, "notes_on_the_results": {"notes": ["With 2% less and more volume (steps of 0.02 in ln V), and the shape and atoms relaxed, in the same magnetic order, the pressure changes by +1.24 and −1.16 GPa, which is a bulk modulus of 60.1 GPa. Each 1% of volume changes a by 0.24% and c by 0.52%.", "The integral of the spin density's size, which is 1.26 μB per atom, changes by −1.20% when squeezed and by +1.12% when stretched, so d ln m/d ln V is 0.58.", "The remaining notes are on the crystal's structure and ground state.", "In its magnetic order, a distortion strains the crystal by up to 2.1%, which is averaged out in the structure that is given."]}, "run_times": {"this_property": ["r²SCAN relaxation in a fixed cell, 8 runs (10 atoms, 504 k-points, spin-polarised): from 10 s (1 step) to 21 s (3 steps) on 16 vCPUs (AMD EPYC), summing to 2.1 min."]}}